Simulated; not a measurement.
{"formula": "(NH4)2NaGaF6", "space_group": "Fm-3m", "property": "spin–orbit splittings at the band edges", "method": {"name": "r²SCAN with spin–orbit coupling", "program": "dft", "known_error": "In our tests on 11 semiconductors with no atom heavier than tellurium, r²SCAN's split-off energies were typically 5% under the measured ones (in Carrier and Wei, arXiv:cond-mat/0403409), while its gaps are usually too narrow, and its spin splittings have had only one test against measurement (Sakano et al., arXiv:1205.3005)."}, "notes": ["The bands, and so the gap, were made self-consistent with spin–orbit coupling, with no atom moved.", "The crystal has an inversion, which with time reversal keeps every level twofold, so no band's spins are split.", "The remaining notes are on the crystal's structure and ground state.", "The gap in r²SCAN is typically 20 to 30% too narrow, by our tests."], "values": {"r²SCAN_gap_without_the_coupling_eV": 6.97, "r²SCAN_gap_with_the_coupling_eV": 6.96, "valence_top_at": "Γ", "conduction_bottom_at": "Γ", "valence_split_off_energy_eV": 0.032, "valence_spin_splitting_meV": 0, "valence_spin_splitting_coefficient_α_eV_Å": 0, "conduction_spin_splitting_meV": 0, "conduction_spin_splitting_coefficient_α_eV_Å": 0}, "structure": {"cell": {"a": 8.467}, "sites": [["Na", "4a", 0, 0, 0], ["Ga", "4b", 0.5, 0.5, 0.5], ["N", "8c", 0.25, 0.25, 0.25], ["H", "32f", 0.3195, 0.3195, 0.3195], ["F", "24e", 0.2762, 0, 0]], "relaxed_in": "r²SCAN", "starting_structure": "a calculated one from the Materials Project"}, "ground_state": {"method": "r²SCAN", "program": "dft", "energy_above_hull_meV_per_atom": 0, "magnetic_order": "none"}, "notes_on_the_results": {"notes": ["Without the coupling, the valence edge at Γ is a threefold level. With it, the edge there is fourfold, counting spins, and a twofold level lies 32 meV lower, which is the split-off energy.", "Without the coupling, the conduction edge isn't a threefold level that lies clear of the other bands, so it gets no split-off energy."]}, "run_times": {"this_property": ["r²SCAN+SOC single point with band energies (18 atoms, 4×4×4 k-mesh, with a search for the band edges over many further k-points): 6 s on 16 vCPUs (AMD EPYC)."]}}